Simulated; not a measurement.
{"what": "The passage of one Bi atom through monolayer h-BN with a four-atom hole (one N and its three neighbours) whose 6 rim atoms each carry one H.", "series": ["Metals through monolayer h-BN with a four-atom hole (one N and its three neighbours) whose 6 rim atoms each carry one H (the metal changes)", "Bi through openings in monolayer h-BN (the opening changes)"], "method": "Plane-wave PAW DFT in our DFT code, with a smooth cutoff about 510 eV, Gaussian smearing of 0.01 eV, a dipole correction and a search for lower electronic states at each minimum and top. Structures, and every value that names no other method, are from r²SCAN+rVV10 on Γ alone, at its own lattice constant. The values of HSE06+rVV10, rev-vdW-DF2, RPBE are single points at those structures, and not their own minima or saddles. HSE06's rVV10 has our DFT code's own fitted damping. RPBE has no dispersion. The periodic cell is neutral, with one guest, and the sheet free-standing, with no substrate, metal film or field. Energies are static, with no zero-point or thermal terms, and with collinear spin and no spin–orbit coupling.", "search": "The learned potential PET-MAD-S 1.6 proposed the structures: it dropped the atom on up to ten spots of each face (or of one, where they're alike) and put it at 16 random places in the sheet, all within 3.1 Å of the defect's middle, and relaxed 2 ways through, of which 1 had its minima relaxed in DFT. The minima and tops given here were then relaxed in r²SCAN+rVV10, with every atom free and the cell fixed, the tops by a climbing elastic band. The atom was also dropped into the widest channel in r²SCAN+rVV10 itself. The path is the lowest over all those hops, which may be joined through copies by symmetry. Hops that looked far lower than the highest weren't climbed. No path was tried on which the atom stays behind in place of one of the sheet's, so a lower route may exist.", "lab_check": "The barriers are unchecked, as we found no measured one for a metal's passage through a known opening. Against related measurements, mostly on supported sheets or bulk crystals, r²SCAN+rVV10 missed two of our marks. Taking a top under the free atom's energy plus 0.3 eV as passable, it gave 4 of 5 reported outcomes (3 of them inferred with DFT's help), but not the only one that was blocked, Au at bilayer silica. For K on graphene it gave a binding 46% (0.46 eV) stronger, and a height just over 7% lower, than those on graphite, against marks of 25% and 7%. It met our marks on 6 bond lengths in graphene's holes (1.2% off on average; 4 are EXAFS fits of N-doped carbon powders) and on adatoms' sites and magnetism (5 of 6 right, but not Co's site).", "known_errors": "The search can miss a lower path or minimum. A second one, with other random starts and twice the effort, moved 5 of 58 random cases' barriers by over 0.1 eV: one down by 0.4 eV (53%), and four up by 8 to 14%. Another learned potential led DFT to a barrier over 0.1 eV lower in 2 of 27 (by 4 to 5%), and to such a deeper minimum in 1 of 28 (by 7% of its binding). Cells about twice as large moved 10 barriers by 0.05 eV on average (1.5% of their mean, but 45% of the smallest), and their binding energies by up to 7%, though the cases that depend most on the k-mesh weren't among them. In 4 cases VASP, on the same structures, differed by up to 0.02 eV in the barrier (at most 8%) and up to 0.13 eV in the binding energy (29% of that one).", "definitions": "A minimum counts if the guest has pulled none of the sheet's atoms from its place and lies within 3.9 Å of the defect's axis, or else only where no other was found. A landing is the lowest such one that an atom dropped from that side relaxed into, which can lie within the sheet, or at which the proposed paths stopped at over 0.5 Å from the middle on that side, if the way from there has the same top. A barrier is the path's top over that landing, so it leaves out the energy to get away again afterwards. The binding energy is the free atom's and the empty sheet's, less that of the deepest minimum that counts, which needn't lie on the path. A height is over the sheet's middle plane, as that lies about the atom. The solid metal is rhombohedral Bi.", "empty_sheet": {"cell": "B33N35H6", "unstrained_lattice_constant_A": 2.499, "faces_are_alike": true, "widest_straight_channel_radius_to_the_nuclei_A": 1.78, "buckling_A": 1.79, "cell_moment_muB": {"r²SCAN+rVV10": 0.0, "HSE06+rVV10": 0.0, "rev-vdW-DF2": 0.0, "RPBE": 0.0}, "highest_filled_and_lowest_empty_level_from_the_upper_vacuum_eV": {"r²SCAN+rVV10": [-5.99, -0.99], "HSE06+rVV10": [-6.55, -1.15]}, "about": "This is the lowest form that was found from starts near the plain cut. One whose atoms have hopped to other sites could be lower.", "largest_move_as_the_opening_relaxed_A": 1.51}, "free_atom_moment_muB": {"r²SCAN+rVV10": 3.0, "HSE06+rVV10": 3.0, "rev-vdW-DF2": 3.0, "RPBE": 3.0}, "outcome": "In r²SCAN+rVV10 the cell's moment is 3 μB at the upper landing and 1 at the top, so the barrier assumes that the spin changes freely on the way.", "energies": {"barrier_from_above_eV": {"r²SCAN+rVV10": 2.73, "HSE06+rVV10": 2.66, "rev-vdW-DF2": 2.32, "RPBE": 2.68}, "binding_energy_eV": {"r²SCAN+rVV10": 0.24, "HSE06+rVV10": 0.24, "rev-vdW-DF2": 0.24, "RPBE": -0.13}, "top_over_the_free_atom_eV": {"r²SCAN+rVV10": 2.49, "HSE06+rVV10": 2.42, "rev-vdW-DF2": 2.08, "RPBE": 2.81}, "deepest_minimum_over_the_solid_metal_eV": {"r²SCAN+rVV10": 2.3}, "top_over_the_solid_metal_eV": {"r²SCAN+rVV10": 5.04}, "deepest_minimum_over_an_adatom_on_the_perfect_sheet_eV": {"r²SCAN+rVV10": -0.07, "HSE06+rVV10": -0.06, "rev-vdW-DF2": -0.06, "RPBE": 0.01}, "top_over_an_adatom_on_the_perfect_sheet_eV": {"r²SCAN+rVV10": 2.67, "HSE06+rVV10": 2.6, "rev-vdW-DF2": 2.26, "RPBE": 2.69}}, "agreement": {"barrier_from_above": "The 4 functionals span 0.41 eV (15% of r²SCAN+rVV10's value), and agree on the sign.", "binding_energy": "The 4 functionals span 0.37 eV (154% of r²SCAN+rVV10's value), and differ in sign.", "top_over_the_free_atom": "The 4 functionals span 0.73 eV (29% of r²SCAN+rVV10's value), and agree on the sign."}, "rates": {"about": "log₁₀ of the passages a second of an atom at the upper landing, by Arrhenius's law with an assumed, and not calculated, attempt frequency of 10¹³ per second. It leaves out getting away on the far side, and the atom's leaving by easier ways.", "at_100_C": {"r²SCAN+rVV10": -23.9, "HSE06+rVV10": -22.9, "rev-vdW-DF2": -18.3, "RPBE": -23.2, "spread_in_decades": 5.5}, "at_400_C": {"r²SCAN+rVV10": -7.4, "HSE06+rVV10": -6.9, "rev-vdW-DF2": -4.4, "RPBE": -7.1, "spread_in_decades": 3.1}}, "landing_from_above": {"height_A": 3.3, "nearest_neighbours_A": {"H": [3.17, 3.22], "B": [3.63]}, "guest_hirshfeld_moment_muB": 2.73, "guest_bader_charge_e": 0.05, "largest_move_of_a_sheet_atom_A": 0.06, "cell_moment_muB": {"r²SCAN+rVV10": 3.0, "HSE06+rVV10": 3.0, "rev-vdW-DF2": 3.0, "RPBE": 3.0}, "highest_filled_and_lowest_empty_level_from_the_upper_vacuum_eV": {"r²SCAN+rVV10": [-5.58, -3.2], "HSE06+rVV10": [-5.87, -3.25]}}, "top_of_the_path": {"height_A": 0.17, "nearest_neighbours_A": {"H": [2.42, 2.42, 2.53, 2.53], "N": [2.71, 2.72]}, "guest_hirshfeld_moment_muB": 0.63, "guest_bader_charge_e": 0.04, "largest_move_of_a_sheet_atom_A": 1.88, "cell_moment_muB": {"r²SCAN+rVV10": 1.0, "HSE06+rVV10": 1.0, "rev-vdW-DF2": 1.0, "RPBE": 1.0}, "highest_filled_and_lowest_empty_level_from_the_upper_vacuum_eV": {"r²SCAN+rVV10": [-3.4, -2.03], "HSE06+rVV10": [-3.74, -1.92]}, "energy_of_bending_the_sheet_alone_eV": 1.45}, "path": {"about": "From above to below, in r²SCAN+rVV10. Energies count from the landing from above, and the images' include the smearing's entropy.", "steps": [{"minimum_eV": 0.0, "height_A": 3.3, "nearest_neighbours_A": {"H": [3.17, 3.22], "B": [3.63]}}, {"hop": "climbed", "top_eV": 2.73, "images_height_A": [3.3, 3.37, 2.9, 1.58, 0.17, -1.58, -2.69, -3.29, -3.3], "images_eV": [0.0, 0.07, 0.95, 2.48, 2.73, 1.6, 0.44, 0.04, 0.0], "images_cell_moment_muB": [3.0, 3.0, 3.0, 1.0, 1.0, 3.0, 3.0, 3.0, 3.0]}, {"minimum_eV": 0.0, "height_A": -3.3, "nearest_neighbours_A": {"H": [3.17, 3.22], "B": [3.63]}}], "crosses_this_far_from_the_axis_A": 0.1}, "structures": {"about": "Cartesian positions in Å, from r²SCAN+rVV10, of the guest and of 24 of the sheet's atoms about its way.", "cell": [[14.996, 0.0, 0.0], [-7.498, 12.987, 0.0], [0.0, 0.0, 14.0]], "empty": ["B -2.49 2.89 -0.25", "N -1.26 2.27 -0.64", "B 1.25 -3.62 0.19", "N 1.32 -2.20 0.01", "N 2.57 -0.04 -0.01", "B 0.00 2.96 -0.64", "N 1.26 2.33 -0.90", "N 0.00 4.36 -0.31", "B 2.54 -1.47 0.00", "B 3.76 0.72 -0.18", "B 2.51 2.92 -0.52", "N 3.74 2.17 -0.34", "B -3.75 0.71 0.24", "N -2.59 -0.04 0.63", "N -3.72 2.15 -0.01", "B -1.27 -3.64 0.52", "B -2.57 -1.48 0.64", "N -1.39 -2.25 0.89", "H -0.58 -1.79 1.28", "H -1.76 0.47 0.88", "H -1.28 1.29 -0.89", "H 1.27 1.40 -1.28", "H 1.71 0.46 0.17", "H 0.46 -1.71 -0.17"], "landing_from_above": ["Bi 0.53 1.79 2.73", "B -2.50 2.89 -0.25", "N -1.26 2.27 -0.66", "B 1.25 -3.62 0.19", "N 1.32 -2.20 0.00", "N 2.56 -0.05 -0.07", "B -0.01 2.97 -0.66", "N 1.26 2.34 -0.92", "N 0.00 4.36 -0.32", "B 2.54 -1.47 -0.02", "B 3.76 0.72 -0.21", "B 2.51 2.93 -0.53", "N 3.74 2.17 -0.36", "B -3.75 0.71 0.24", "N -2.59 -0.04 0.62", "N -3.72 2.15 0.00", "B -1.27 -3.64 0.53", "B -2.56 -1.48 0.64", "N -1.38 -2.25 0.90", "H -0.58 -1.78 1.28", "H -1.75 0.46 0.88", "H -1.28 1.30 -0.90", "H 1.27 1.41 -1.32", "H 1.70 0.44 0.11", "H 0.46 -1.71 -0.17"], "top_of_the_path": ["Bi 0.00 0.14 0.25", "B -2.50 2.92 -0.58", "N -1.30 2.39 -1.19", "B 1.32 -3.66 0.76", "N 1.58 -2.31 1.20", "N 2.68 -0.04 0.65", "B 0.00 3.02 -1.01", "N 1.30 2.39 -1.19", "N 0.00 4.38 -0.55", "B 2.66 -1.51 0.70", "B 3.77 0.72 0.04", "B 2.50 2.92 -0.59", "N 3.71 2.14 -0.27", "B -3.77 0.72 0.04", "N -2.68 -0.04 0.66", "N -3.70 2.14 -0.26", "B -1.32 -3.66 0.76", "B -2.66 -1.51 0.71", "N -1.58 -2.31 1.21", "H -0.85 -1.78 1.67", "H -2.13 0.48 1.35", "H -1.33 1.45 -1.56", "H 1.32 1.45 -1.56", "H 2.13 0.48 1.34", "H 0.85 -1.78 1.67"]}, "run_times": ["relaxation with r²SCAN+rVV10 in our DFT code (2 atoms): 4 s on 8 vCPUs (AMD EPYC).", "starting structures, relaxed by the learned potential PET-MAD-S 1.6 (74 atoms): 88 s on 4 vCPUs (AMD EPYC).", "r²SCAN+rVV10 relaxations in our DFT code, with searches for lower electronic states, 17 runs (74 to 75 atoms): 29 to 284 s each on 16 vCPUs (AMD EPYC).", "a search for resting places and paths, by the learned potential PET-MAD-S 1.6 (75 atoms): 264 s on 8 vCPUs (Intel Xeon).", "r²SCAN+rVV10 climbing elastic band in our DFT code, with a search for lower electronic states at its top (75 atoms): 721 s on 16 vCPUs (AMD EPYC).", "single points in our DFT code, with searches for lower electronic states, by r²SCAN+rVV10, rev-vdW-DF2, RPBE, 4 runs (1 to 75 atoms): 43 to 164 s each on 16 vCPUs (AMD EPYC).", "HSE06+rVV10 single point in our DFT code, started from r²SCAN+rVV10's, with searches for lower electronic states, 4 runs (1 to 75 atoms): 16 to 40 s each on one H200.", "single points in our DFT code, with searches for lower electronic states, by r²SCAN+rVV10 (74 atoms): 19 s on 16 vCPUs (AMD EPYC).", "r²SCAN+rVV10 relaxation of the solid metal in our DFT code (2 atoms): 11 s on 8 vCPUs (AMD EPYC)."]}